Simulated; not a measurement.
{"formula": "C14H10ClNO2", "space_group": "P-1", "property": "relaxed structure and formation energy", "method": {"name": "r²SCAN+rVV10", "program": "dft", "known_error": "On molecular and organic crystals with hydrogen in our tests, none with a Hubbard U, it put 14 formation energies 0.1 eV per atom below their measured enthalpies, and made volumes 5% too small, on average. Its competing phases and elements may have used any of our builds. Put on one zero, their energies agreed within 0.13 meV per atom in nine of ten, but about one magnetic run in fifty ended in another state."}, "notes": ["The hull is built from a list of measured and predicted phases of these elements, in the same method. Most of those were relaxed by a learned potential and then loosely by DFT, which in a few left the potential's cell as it was.", "The formation energy leaves out zero-point energy, which matters with so much hydrogen.", "The cohesive energy is relative to free atoms, and not to free molecules.", "An organic compound can lie far above the hull and still keep, since its bonds change only over high barriers.", "The groups are judged by their atoms' distances, and leave out bonds to metals.", "A label such as C1 counts that element's sites, in the structure's order.", "The formation energy is relative to graphite, H₂ molecules, O₂ molecules, N₂ molecules and Cl₂ molecules.", "Our list of phases has no other structure of this formula, so none was compared.", "In a crystal of molecules, the gap in r²SCAN+rVV10 was typically 35 to 45% narrower than by G₀W₀ in our tests."], "values": {"formation_energy_eV_per_atom": -0.148, "energy_above_hull_meV_per_atom": 255, "cohesive_energy_eV_per_atom": 5.26, "band_gap_eV": 3.93, "gap_is_direct": true, "least_direct_gap_eV": 3.93, "density_g_per_cm3": 1.53, "volume_Å3_per_atom": 10.08, "magnetic_order": "none", "covalent_groups_of_non_metals_per_formula_unit": {"C14H10ClNO2": 1}, "dimensions_of_bonding": 0, "is_polar": false, "nearest_neighbours_Å": {"C–H": 1.08, "C–O": 1.21, "C–C": 1.37, "C–N": 1.37, "C–Cl": 1.73}, "neighbours": {"C1": "2 C at 1.39 and 1.40 Å and 1 N at 1.39 Å", "C2, C3, C4, C5, C7, C12, C13 and C14": "1 H at 1.08 to 1.09 Å and 2 C at 1.37 to 1.40 Å (C–C–C 116 to 122°)", "C6": "2 C at 1.39 Å (119° apart) and 1 Cl at 1.73 Å", "C8": "2 O at 1.21 and 1.37 Å and 1 N at 1.37 Å", "C9": "1 O at 1.37 Å and 2 C at 1.37 and 1.40 Å", "C10": "3 C (2 at 1.39 and 1 at 1.51 Å)", "C11": "2 H at 1.09 and 1.10 Å (107° apart), 1 N at 1.46 Å and 1 C at 1.51 Å (N–C–C 115°)", "H1, H2, H3, H4, H5, H6, H7, H8, H9 and H10": "1 C at 1.08 to 1.10 Å", "O1": "1 C at 1.21 Å", "O2": "2 C at 1.37 Å (108° apart)", "N": "3 C (1 at 1.37, 1 at 1.39 and 1 at 1.46 Å)", "Cl": "1 C at 1.73 Å"}, "lowest_mixture_of_other_formulas": [{"formula": "C", "share_of_atoms": 0.482}, {"formula": "H2O", "space_group": "R-3", "share_of_atoms": 0.214, "formation_energy_eV_per_atom": -1.067, "structure_is_from": "the Materials Project"}, {"formula": "NH4Cl", "space_group": "P-43m", "share_of_atoms": 0.214, "formation_energy_eV_per_atom": -0.706, "structure_is_from": "the Materials Project"}, {"formula": "CH4", "space_group": "I-43m", "share_of_atoms": 0.089, "formation_energy_eV_per_atom": -0.258, "structure_is_from": "the Materials Project"}], "energy_above_that_mixture_meV_per_atom": 255}, "structure": {"cell": {"a": 5.725, "b": 8.587, "c": 12.289, "alpha": 76.83, "beta": 84.52, "gamma": 73.78}, "sites": [["C", "2i", 0.0147, 0.3574, 0.1638], ["C", "2i", 0.038, 0.0533, 0.6548], ["C", "2i", 0.0543, 0.1586, 0.5518], ["C", "2i", 0.0979, 0.3038, 0.8472], ["C", "2i", 0.1016, 0.5898, 0.2116], ["C", "2i", 0.1595, 0.4193, 0.2179], ["C", "2i", 0.154, 0.7295, 0.4965], ["C", "2i", 0.1795, 0.7838, 0.9117], ["C", "2i", 0.1874, 0.5322, 0.892], ["C", "2i", 0.1863, 0.9429, 0.2897], ["C", "2i", 0.2074, 0.0459, 0.1741], ["C", "2i", 0.2503, 0.3635, 0.8999], ["C", "2i", 0.3793, 0.7256, 0.4417], ["C", "2i", 0.3952, 0.8326, 0.3394], ["H", "2i", 0.1353, 0.1714, 0.853], ["H", "2i", 0.1413, 0.6469, 0.5769], ["H", "2i", 0.2019, 0.9675, 0.6921], ["H", "2i", 0.2299, 0.152, 0.5089], ["H", "2i", 0.1934, 0.9771, 0.1111], ["H", "2i", 0.2146, 0.6381, 0.2539], ["H", "2i", 0.3837, 0.0738, 0.1593], ["H", "2i", 0.4076, 0.2823, 0.9452], ["H", "2i", 0.4286, 0.1714, 0.7027], ["H", "2i", 0.4565, 0.36, 0.5211], ["O", "2i", 0.2438, 0.8915, 0.9396], ["O", "2i", 0.3048, 0.6197, 0.9378], ["N", "2i", 0.0174, 0.2013, 0.149], ["Cl", "2i", 0.4044, 0.291, 0.2956]], "relaxed_in": "r²SCAN+rVV10", "before_relaxation": {"source": "a measured one from the Crystallography Open Database", "space_group": "P-1", "cell": {"a": 5.838, "b": 8.692, "c": 12.493, "alpha": 75.1, "beta": 85.41, "gamma": 74.86}, "sites": [["C", "2i", 0.013, 0.3522, 0.1626], ["C", "2i", 0.0282, 0.0592, 0.6548], ["C", "2i", 0.0373, 0.1637, 0.5509], ["C", "2i", 0.0978, 0.3162, 0.8446], ["C", "2i", 0.0984, 0.5783, 0.2124], ["C", "2i", 0.1558, 0.4108, 0.2172], ["C", "2i", 0.1669, 0.7281, 0.497], ["C", "2i", 0.1809, 0.7864, 0.9128], ["C", "2i", 0.1853, 0.5385, 0.8917], ["C", "2i", 0.1851, 0.9393, 0.2883], ["C", "2i", 0.1997, 0.0441, 0.1719], ["C", "2i", 0.2482, 0.3726, 0.8982], ["C", "2i", 0.3805, 0.7259, 0.4412], ["C", "2i", 0.3904, 0.8308, 0.3375], ["H", "2i", 0.1305, 0.2047, 0.8475], ["H", "2i", 0.1604, 0.6572, 0.5664], ["H", "2i", 0.1671, 0.9873, 0.6866], ["H", "2i", 0.1818, 0.1608, 0.5133], ["H", "2i", 0.1897, 0.9807, 0.1197], ["H", "2i", 0.1936, 0.6197, 0.2482], ["H", "2i", 0.3533, 0.0696, 0.1613], ["H", "2i", 0.3821, 0.3026, 0.9357], ["H", "2i", 0.4645, 0.1714, 0.6995], ["H", "2i", 0.4811, 0.3463, 0.5267], ["O", "2i", 0.2454, 0.8906, 0.941], ["O", "2i", 0.3042, 0.6236, 0.9382], ["N", "2i", 0.0142, 0.1981, 0.1468], ["Cl", "2i", 0.4001, 0.2817, 0.2928]]}}, "measured": ["Measured at 150 K: a = 5.838 Å, b = 8.692 Å, c = 12.493 Å, α = 75.10°, β = 85.41° and γ = 74.86° (Journal of Organic Chemistry, 2013; COD 4028814). The relaxed volume is 4.5% smaller. In the measured cell, the relaxed fractional coordinates put every atom but H within 0.11 Å of its measured place, and every H within 0.28 Å. A measured place of H is often rough, above all where it was found with X-rays, which hardly see H and put it too near the atom that it is bonded to."], "notes_on_the_results": {"notes": ["DFT reaches this structure both by itself and after a learned potential has taken the relaxation's first steps. No distortion of lower symmetry was looked for, except any that an order of spins or orbitals brings, so the crystal may be unstable against one.", "The strongest bonds, judged by their lengths, form separate C₁₄H₁₀O₂NCl groups, and the shortest contact between those is H–O at 2.33 Å. Between atoms other than H it is O–O at 2.87 Å.", "No moments survive from a start with parallel spins.", "The band gap is direct, at Γ."]}, "run_times": {"relaxation_and_ground_state": ["The learned potential PET-MAD, first guess at the structure, which DFT may not use (56 atoms): 44 s on 4 vCPUs (AMD EPYC).", "r²SCAN+rVV10 single point, 2 runs (56 atoms, 24 k-points, spin-polarised): 23 to 24 s each on 16 vCPUs (Intel Xeon).", "r²SCAN+rVV10 relaxation, 4 runs (56 atoms): from 15 s (24 k-points, 2 steps) to 65 s (24 k-points, 13 steps) on 16 vCPUs (Intel Xeon), summing to 2.9 min.", "r²SCAN+rVV10 single point with band energies, 2 runs (56 atoms, 24 k-points): 12 s (bands at 44 k-points) and 13 s (bands at 109 k-points) on 16 vCPUs (AMD EPYC).", "Together these used 69 vCPU-minutes."]}}